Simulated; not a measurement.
{"formula": "CaNd2S2F4", "space_group": "I4/mmm", "property": "refractive index and optical absorption", "method": {"name": "r²SCAN by independent particles, moved to HSE06's gap, without excitons, local fields, phonons or spin–orbit coupling", "program": "our DFT code", "known_error": "We have no test with 4f electrons held in the core, and in our tests on 54 other crystals with direct gaps over 1.2 eV, it missed the refractive index measured below the gap by 3% on average."}, "notes": ["The 4f electrons of Nd are held in the core, so every transition from or to them is missing, and the real crystal can absorb light below these onsets.", "The onsets share the error of HSE06's gap. In our tests on six semiconductors with 4f electrons in the core, HSE06's gap was narrower than the measured one, mostly an edge of absorption, by 0.35 eV on average and by up to 0.6.", "Coordinates of k are in the reciprocal axes of the conventional cell.", "The remaining notes are on the crystal's structure and ground state.", "Nd is calculated as trivalent, with its 4f electrons held in the core, so their moment and levels are left out. Its PAW file is pslibrary's, regenerated with an added f projector that was set by agreement with VASP.", "The gap in r²SCAN is usually too narrow, but the 4f levels that are left out, above all Pr's and Tb's, can really lie inside a wide gap, and make the real one narrower still."], "values": {"refractive_index_at_long_wavelengths": 2.1, "electronic_permittivity": 4.43, "refractive_index_at_589_nm": 2.18, "refractive_index_at_589_nm_by_polarisation": {"across c": 2.24, "along c": 2.06}, "birefringence_at_long_wavelengths": 0.146, "birefringence_at_589_nm": 0.186, "abbe_number": null, "onset_of_direct_absorption_at_1_per_μm_eV": 3.12, "onset_above_band_gap_eV": 0.59, "onset_of_direct_absorption_at_10_per_μm_eV": 4.74, "direct_absorption_at_589_nm_per_μm": 0, "efficiency_of_an_ideal_solar_cell_0.5_μm_thick_by_direct_absorption_percent": 3.1}, "structure": {"cell": {"a": 3.918, "c": 19.333}, "sites": [["Ca", "2a", 0, 0, 0], ["Nd", "4e", 0, 0, 0.3482], ["S", "4e", 0, 0, 0.1967], ["F", "8g", 0, 0.5, 0.0687]], "relaxed_in": "r²SCAN", "starting_structure": "a calculated one, made by putting other elements into a structure from the Materials Project or the Crystallography Open Database and relaxing it with the learned potential PET-OMat"}, "ground_state": {"method": "r²SCAN", "program": "our DFT code", "energy_above_hull_meV_per_atom": 0, "magnetic_order_without_4f_moments": "none"}, "notes_on_the_results": {"notes": ["Every transition is moved up by 0.50 eV, which makes the least direct gap 2.53 eV, as in HSE06. That is also its band gap.", "The transition across r²SCAN's least direct gap, at the zone-boundary point k = (0, 0, 1), is forbidden or nearly so: its Kane energy 2|p|²/m is under 0.01 eV. The first transition at that point whose mean Kane energy is 1 eV or more lies 0.83 eV higher.", "Direct absorption that is under 1 per μm, but can still matter in a thick piece, begins at the least direct gap of 2.53 eV.", "Some polarisation reaches 1 per μm at 3.10 eV, and at 4.89 eV all of them do, a spread of 1.79 eV. By axis, it is first reached at 3.10 eV across c and 4.89 eV along c.", "Up to 10 eV, the mean ε₂, smoothed by 0.1 eV, has a peak of 9.9 at 6.8 eV.", "The mean index rises by 0.0687 from 656 to 486 nm, for an Abbe number of 17.2, which doesn't count, since the crystal absorbs at or near those wavelengths.", "Sunlight (AM1.5G) offers 5.9 mA/cm² above the band gap of 2.53 eV, of which a film 500 nm thick on a mirror, with no reflection at its front, absorbs 1.6. With only the radiative loss of a perfect absorber with that gap, a film's efficiency would be 3.1%."]}, "run_times": {"this_property": ["Our DFT code, HSE06 single point with band energies (9 atoms, 64 k-points, bands at 1 k-point): 5.3 min on 16 vCPUs (Intel Xeon).", "Our DFT code, r²SCAN single point with independent-particle optics (9 atoms, 100 k-points, 50-point k-mesh for the optics, 82 bands, k·p interpolation between the k-points): 37 s on 4 vCPUs (Intel Xeon).", "Our DFT code, r²SCAN single point with independent-particle optics (9 atoms, 100 k-points, 1 k-point for the optics, 30 empty bands): 9 s on 4 vCPUs (Intel Xeon).", "Together these used 88 vCPU-minutes."]}}